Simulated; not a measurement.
{"formula": "K3LiRhO4", "space_group": "C2/c", "property": "refractive index and optical absorption", "method": {"name": "r²SCAN by independent particles, moved to HSE06's gap, without excitons, local fields, phonons or spin–orbit coupling", "program": "dft", "known_error": "We have no test on magnets, and in our tests on 54 other crystals with direct gaps over 1.2 eV, it missed the refractive index measured below the gap by 3% on average."}, "notes": ["The onsets share the error of HSE06's gap. In our one test on a magnet of a 4d or 5d metal HSE06's gap was about 2 eV wider than the measured one, and in 44 magnetic insulators of 3d metals it missed by 0.7 eV on average.", "The remaining notes are on the crystal's structure and ground state.", "r²SCAN can choose the wrong magnetic order, or give one to a crystal that really has none."], "caution": "Some of these results are doubtful; see the notes after them.", "values": {"refractive_index_at_long_wavelengths": 1.96, "electronic_permittivity": 3.83, "refractive_index_at_589_nm": 2.09, "refractive_index_at_589_nm_by_polarisation": {"along b": 1.96, "at 10° from c": 2.0, "nearly perpendicular to the bc plane": 2.29}, "birefringence_at_long_wavelengths": 0.249, "birefringence_at_589_nm": 0.339, "abbe_number": 7.6, "onset_of_direct_absorption_at_1_per_μm_eV": 2.86, "onset_above_band_gap_eV": 0.08, "onset_of_direct_absorption_at_10_per_μm_eV": 3.08, "direct_absorption_at_589_nm_per_μm": 0, "efficiency_of_an_ideal_solar_cell_0.5_μm_thick_by_direct_absorption_percent": 5.0}, "structure": {"cell": {"a": 10.67, "b": 9.595, "c": 5.847, "beta": 104.56}, "sites": [["K", "4e", 0, 0.0955, 0.25], ["K", "8f", 0.1551, 0.4106, 0.4771], ["Li", "4e", 0, 0.7696, 0.25], ["Rh", "4c", 0.25, 0.25, 0], ["O", "8f", 0.0892, 0.3234, 0.0304], ["O", "8f", 0.1573, 0.1381, 0.741]], "relaxed_in": "r²SCAN", "starting_structure": "a calculated one from the Open Quantum Materials Database"}, "ground_state": {"method": "r²SCAN", "program": "dft", "energy_above_hull_meV_per_atom": 0, "magnetic_order": "antiferromagnetic"}, "notes_on_the_results": {"notes": ["Every transition is moved up by 1.41 eV, which makes the least direct gap 2.79 eV, as in HSE06. That is also its band gap, to within 0.02 eV.", "The transition across r²SCAN's least direct gap is forbidden or nearly so: its Kane energy 2|p|²/m is under 0.01 eV. The first transition at that point whose mean Kane energy is 1 eV or more lies 1.93 eV higher.", "Some polarisation reaches 1 per μm at 2.84 eV, and at 3.07 eV all of them do, a spread of 0.23 eV. The first polarisation lies at 39° from a and the last along b, 90° apart. In between, the strongest absorption falls back to 0.19 per μm, at 3.00 eV.", "Up to 10 eV, the mean ε₂, smoothed by 0.1 eV, has 6 peaks, of which the lowest in energy and the most prominent are 1.6 at 3.2 eV, 7.9 at 3.6 eV, 4.7 at 4.7 eV and 6.0 at 8.2 eV.", "Sunlight (AM1.5G) offers 3.2 mA/cm² above the band gap of 2.78 eV, of which a film 500 nm thick on a mirror, with no reflection at its front, absorbs 2.2. With only the radiative loss of a perfect absorber with that gap, a film's efficiency would be 5.0%. That is as uncertain as the absorption near the edge.", "The shift exceeds the gap that it corrects, so the strength of the absorption near the edge is uncertain. Where that absorption is strong, the index is uncertain too, even at long wavelengths. In a magnet one shift for all transitions is crude, and those within an ion's own shell, which colour many such crystals, are missing.", "The remaining notes are on the crystal's structure and ground state.", "Without a U, the gap in r²SCAN of a compound with moments on an open d shell can be several times too narrow.", "The ground state leaves out spin–orbit coupling, which is strong on Rh, and can change or remove the moments, and with them the order and any gap."]}, "run_times": {"this_property": ["HSE06 single point with band energies (36 atoms, 16 k-points, bands at 5 k-points, spin-polarised): 1.7 min on 32 vCPUs (Intel Xeon).", "r²SCAN single point with independent-particle optics (36 atoms, 72 k-points, 280 bands, k·p interpolation between the k-points, spin-polarised): 97 s on 16 vCPUs (AMD EPYC).", "r²SCAN single point with independent-particle optics (36 atoms, 72 k-points, 1 k-point for the optics, 68 empty bands, spin-polarised): 31 s on 16 vCPUs (AMD EPYC).", "Together these used 89 vCPU-minutes."]}}